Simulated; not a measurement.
{"formula": "ErFe6Ge6", "space_group": "P6/mmm", "property": "altermagnetism and spin splitting", "method": {"name": "r²SCAN", "program": "our DFT code", "known_error": "Its classing of a given order agreed with a second analysis for all 137 antiferromagnets in our tests, so it is as sure as the calculated order and structure."}, "notes": ["The class leaves out the moments of the 4f electrons that are held in the core, and so holds only while those have no order of their own.", "The remaining notes are on the crystal's structure and ground state.", "Er is calculated as trivalent, with its 4f electrons held in the core, so their moment and levels are left out. Its PAW file is pslibrary's, regenerated with an added f projector that was set by agreement with VASP.", "r²SCAN can give a metal moments that are too large, or that the real one lacks, and can choose the wrong order."], "values": {"is_altermagnet_without_4f_moments": false, "largest_spin_moment_within_a_sphere_without_4f_moments_μB": 2.55, "best_other_order_less_best_altermagnet_meV_per_magnetic_atom": -286}, "structure": {"cell": {"a": 5.111, "c": 8.145}, "sites": [["Er", "1a", 0, 0, 0], ["Fe", "6i", 0.5, 0, 0.25], ["Ge", "2c", "1/3", "2/3", 0], ["Ge", "2d", "1/3", "2/3", 0.5], ["Ge", "2e", 0, 0, 0.3454]], "relaxed_in": "r²SCAN", "starting_structure": "a calculated one from the Materials Project"}, "ground_state": {"method": "r²SCAN", "program": "our DFT code", "energy_above_hull_meV_per_atom": 0, "magnetic_order_without_4f_moments": "antiferromagnetic"}, "notes_on_the_results": {"notes": ["In the calculated order, spins are parallel out to 2.56 Å, and opposed in all of the Fe–Fe pairs at 4.07 Å and in none at 4.43 Å. The real crystal's pattern can be another.", "It isn't an altermagnet, since an inversion takes one spin's atoms to the other's, which makes the two spins' bands the same at every k-point. Of the orders that were searched, the best altermagnet lies 286 meV per Fe higher. That compares the best order of each sort on the structure and k-points of the search's rougher runs, and so leaves out what each gains by relaxing."]}}